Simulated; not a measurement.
{"material": "P4/mmm MnIr(112) on Pa-3 PdSb₂(110)", "family": "joints between two conductors", "design": {"substrate": "PdSb2", "film": "MnIr", "fit": 1}, "method": "One abrupt interface between two stoichiometric slabs in vacuum, at 0 K, with the film strained to the substrate. Indices are on the axes of each space group's standard setting. Each crystal was relaxed beforehand in r²SCAN+rVV10 in VASP. The learned potential PET-MAD ranked its faces and endings, and with D3 chose the arrangement, and but for magnetic metals and some other magnets set the film's thinning and inner displacements and each slab's far face, which DFT holds as they are. r²SCAN+rVV10 in our DFT code (PAW, 480 eV, dipole correction) relaxed up to 6 Å on each side of the interface, and the same atoms of each slab alone, for up to three pairs of endings. The values are those of the pair with the highest work of separation less the cost of its two cuts, which is the potential's less what the bare slabs gain in DFT.", "check_against_measurements": {"summary": "The works were compared with published values for 30 pairs. The 6 pairs of solid elements, whose values rest on estimated surface energies, were 0.27 J/m² off (root mean square), but the 24 of a metal on a carbide, nitride or boride, mostly measured as liquid drops and then raised by 28% (the median by which the solid metals' calculated surface energies exceed their liquids' measured surface tensions), were 1.3 J/m² too high on average, and their differences hardly beat predicting none (1.15 against 1.26 J/m²). The work functions of 41 faces, nearly all of elements, were 0.31 eV off, and 0.11 eV too low on average. Works between other compounds, and the distance, are unchecked. About a fifth of the library was added after this comparison: most of its magnets, ordered alloys and semimetals, every crystal of over 24 atoms, and those with Pr, Nd or a noble gas.", "properties": {"work of separation": {"bar": "missed, with an error in a change of 1.18 J/m², against a bar of 0.45 and 1.44 for predicting no change", "least_change_taken_as_resolved": "1.45 J/m²"}, "contact potential": {"bar": "missed, with an error in a change of 0.41 eV, against a bar of 0.30 and 0.82 for predicting no change", "least_change_taken_as_resolved": "0.45 eV"}}}, "warnings": ["r²SCAN often makes a magnetic metal's moments too large, as it may MnIr's.", "Nothing tests how far the two crystals would react in time, or whether this interface could be grown. Other faces, endings or oxygen contents can give very different values."], "substrate": {"formula": "PdSb2", "space_group": "Pa-3", "lattice_lengths_A": [6.495, 6.495, 6.495], "face": "(110)", "cells_in_the_ending": 1, "outer_planes_before_relaxing": "Pd₂Sb₂, Sb₂ at 1.1 Å, Pd₂Sb₂ at 2.3 Å", "on_the_relaxed_bare_face": "each element's outermost atom lies at a depth of 0.0 Å for Sb and 0.2 Å for Pd", "bare_work_function_eV": 4.53}, "film": {"formula": "MnIr", "space_group": "P4/mmm", "lattice_lengths_A": [2.728, 2.728, 3.598], "face": "(112)", "cells_in_the_ending": 1, "outer_planes_before_relaxing": "MnIr, MnIr at 1.3 Å, MnIr at 2.6 Å", "on_the_relaxed_bare_face": "each element's outermost atom lies at a depth of 0.0 Å for Mn and 0.2 Å for Ir", "note": "The lattice lengths are the unstrained crystal's, and the bare levels the strained film's.", "bare_work_function_eV": 4.33}, "fit": "3 cells of MnIr(112) on 1 of PdSb₂(110), with [20-1] along [001], in 59.7 Å² and 90 atoms; the film is strained by +0.5% and −2.8% in the plane and +1.3% along its normal", "values": {"work_of_separation_J_per_m2": 3.5, "shortest_distance_across_A": 2.64, "contact_potential_eV": -0.2}, "standard_errors": {}, "definitions": {"work_of_separation_J_per_m2": "The energy to part the interface into two relaxed slabs, with the film still strained.", "shortest_distance_across_A": "The shortest distance between an atom of the substrate and one of the film.", "contact_potential_eV": "The film's work function less the substrate's, on the bare faces that join."}, "search": ["the learned potential PET-MAD, with D3's dispersion, relaxed 96 placings of 3 pairs of endings, and has a work of separation of 4.01 J/m² for this one", "PdSb₂ ends, before relaxing and in one cell of its face, in Pd₂Sb₂, Sb₂ at 1.1 Å, Pd₂Sb₂ at 2.3 Å", "MnIr ends, before relaxing and in one cell of its face, in MnIr, MnIr at 1.3 Å, MnIr at 2.6 Å", "MnIr's (112) is (101) on the fcc-like axes that are often used for it", "the potential has no spin, and was given V in place of Mn", "in the search, magnetic MnIr kept its bulk's structure throughout"], "other_endings": ["in the same DFT with PdSb₂ ending in Sb, Pd₂Sb₂ at 1.2 Å, Sb₂ at 2.3 Å (the cut goes through a plane of Sb₂, and leaves it partly filled, with Sb), which ranks 0.51 J/m² behind: contact potential −0.23 eV and work of separation 2.99 J/m², with a bare work function of 4.56 eV for PdSb₂ and Ir–Sb nearest across (its joined cell's furthest atom, of Sb, moved 1.41 Å; less sure, for a rearranged joined cell and a rearranged bare slab)", "in the same DFT with PdSb₂ ending in Sb₂, Pd₂Sb₂ at 1.2 Å, Sb₂ at 2.3 Å, which ranks 0.66 J/m² behind: contact potential −0.35 eV and work of separation 2.85 J/m², with a bare work function of 4.68 eV for PdSb₂ and Ir–Sb nearest across (its joined cell's furthest atom, of Sb, moved 0.49 Å)"], "bonding": "shortest distance across 2.64 Å (Ir–Sb, the film's atom first); contacts within 1.17 times their covalent radii and 0.7 Å of both atoms' shortest: Ir–Sb 10.1 per nm² at 2.64–2.92 Å, Mn–Pd 8.4 per nm² at 2.65–2.82 Å, Mn–Sb 13.4 per nm² at 2.68–3.18 Å, Ir–Pd 8.4 per nm² at 2.78–2.85 Å", "magnetism": ["bulk MnIr is antiferromagnetic, with 3.4 µB on Mn, which came lowest from 6 collinear starts in VASP's r²SCAN before it was relaxed, by 252 meV for each magnetic atom; longer and non-collinear orders weren't tried, and the real crystal's may differ", "in our DFT code's spheres, which differ from VASP's, its magnetic atoms nearest the interface have 3.6 to 3.8 µB on Mn, against 4.0 µB on Mn at the bare face; inside the slab they have 3.3 µB on Mn", "MnIr's cells are counted as magnetic ones, and its slab's moments needn't cancel", "with spins started as in the bulk, the joined cell has 12.9 µB, and its parts 12.0"], "moments_of_the_structures_atoms_bohr_magnetons": [-0.0, 0.0, 0.0, 0.0, 0.0, -0.0, 0.0, 0.0, 0.0, 0.0, 0.0, 0.0, 0.0, -0.0, 0.0, 0.0, 0.0, 0.0, 0.0, -0.0, 0.01, 0.01, -0.0, 0.0, -0.01, -0.01, 0.01, -0.0, -0.01, -0.0, -0.03, -0.0, 0.11, 0.04, -0.02, -0.02, 3.97, -0.01, -3.5, 0.05, 3.36, -0.02, -3.36, 0.03, 3.29, -0.06, -3.33, 0.02, 3.34, -0.01, -3.36, 0.1, 3.8, 0.06, 3.97, -0.01, -3.5, 0.06, 3.36, -0.03, -3.36, 0.03, 3.27, -0.06, -3.33, 0.02, 3.34, -0.05, -3.37, 0.07, 3.56, 0.05, 3.97, -0.01, -3.5, 0.06, 3.36, -0.02, -3.36, 0.02, 3.28, -0.05, -3.34, 0.02, 3.34, -0.03, -3.33, 0.13, 3.65, 0.05], "structure": {"cell_A": [[6.495, 0.0, 0.0], [0.0, 9.185, 0.0], [0.0, 0.0, 38.4]], "symbols": "Sb Sb Pd Pd Sb Sb Sb Sb Pd Pd Sb Sb Sb Sb Pd Pd Sb Sb Sb Sb Pd Pd Sb Sb Sb Sb Pd Pd Sb Sb Sb Sb Pd Pd Sb Sb Mn Ir Mn Ir Mn Ir Mn Ir Mn Ir Mn Ir Mn Ir Mn Ir Mn Ir Mn Ir Mn Ir Mn Ir Mn Ir Mn Ir Mn Ir Mn Ir Mn Ir Mn Ir Mn Ir Mn Ir Mn Ir Mn Ir Mn Ir Mn Ir Mn Ir Mn Ir Mn Ir", "substrate_atoms": 36, "positions_from_the_learned_potential_A": [[5.56, 7.73, 6.71], [2.94, 0.08, 6.87], [3.31, 2.29, 8.2], [3.33, 7.04, 8.17], [5.73, 1.18, 8.08], [1.05, 3.63, 7.98], [4.11, 4.69, 9.07], [0.78, 6.94, 8.99], [6.47, 0.02, 10.39], [0.04, 4.62, 10.29], [2.37, 1.17, 10.37], [4.07, 8.08, 10.44], [5.67, 2.36, 11.48], [2.48, 4.61, 11.42], [3.25, 6.89, 12.64], [3.25, 2.3, 12.64], [5.67, 5.73, 12.64], [0.82, 8.05, 12.64], [4.07, 0.0, 13.78], [0.82, 2.3, 13.81], [0.0, 4.62, 14.93], [6.49, 9.17, 14.95], [2.45, 5.73, 14.92], [4.08, 3.43, 14.91], [5.75, 6.88, 16.14], [2.43, 9.15, 16.1], [3.19, 2.3, 17.15], [3.32, 6.83, 17.19], [5.62, 1.14, 17.24], [0.71, 3.47, 17.22], [3.84, 4.47, 18.57], [0.99, 6.84, 18.5], [0.05, 0.08, 19.47], [6.41, 4.52, 19.53], [2.28, 1.58, 19.5], [4.33, 7.7, 19.49], [2.74, 8.83, 31.69], [4.91, 1.17, 31.69], [4.83, 3.42, 30.36], [2.67, 1.89, 30.36], [4.76, 1.07, 29.03], [2.59, 8.72, 29.03], [2.51, 1.78, 27.69], [4.68, 3.31, 27.69], [2.44, 8.61, 26.36], [4.6, 0.96, 26.36], [4.53, 3.2, 25.03], [2.36, 1.67, 25.03], [4.45, 0.85, 23.7], [2.29, 8.51, 23.7], [2.21, 1.57, 22.36], [4.38, 3.1, 22.36], [6.47, 2.28, 21.03], [4.3, 0.75, 21.03], [0.58, 2.7, 31.69], [2.74, 4.24, 31.69], [2.67, 6.48, 30.36], [0.5, 4.95, 30.36], [2.59, 4.13, 29.03], [0.43, 2.6, 29.03], [0.35, 4.84, 27.69], [2.51, 6.37, 27.69], [0.27, 2.49, 26.36], [2.44, 4.02, 26.36], [2.36, 6.27, 25.03], [0.2, 4.73, 25.03], [2.29, 3.92, 23.7], [0.12, 2.38, 23.7], [0.05, 4.63, 22.36], [2.21, 6.16, 22.36], [4.3, 5.34, 21.03], [2.14, 3.81, 21.03], [4.91, 5.77, 31.69], [0.58, 7.3, 31.69], [0.5, 0.36, 30.36], [4.83, 8.01, 30.36], [0.43, 7.19, 29.03], [4.76, 5.66, 29.03], [4.68, 7.9, 27.69], [0.35, 0.25, 27.69], [4.6, 5.55, 26.36], [0.27, 7.08, 26.36], [0.2, 0.14, 25.03], [4.53, 7.8, 25.03], [0.12, 6.98, 23.7], [4.45, 5.45, 23.7], [4.38, 7.69, 22.36], [0.05, 0.04, 22.36], [2.14, 8.4, 21.03], [6.47, 6.87, 21.03]], "relaxed_positions_A": [[5.56, 7.73, 6.71], [2.94, 0.08, 6.87], [3.31, 2.29, 8.2], [3.33, 7.04, 8.17], [5.73, 1.18, 8.08], [1.05, 3.63, 7.98], [4.11, 4.69, 9.07], [0.78, 6.94, 8.99], [6.47, 0.02, 10.39], [0.04, 4.62, 10.29], [2.37, 1.17, 10.37], [4.07, 8.08, 10.44], [5.67, 2.36, 11.48], [2.48, 4.61, 11.42], [3.25, 6.89, 12.64], [3.25, 2.3, 12.64], [5.67, 5.73, 12.64], [0.82, 8.05, 12.64], [4.07, 0.0, 13.78], [0.82, 2.3, 13.81], [0.01, 4.62, 14.93], [6.49, 9.16, 14.96], [2.46, 5.74, 14.95], [4.09, 3.43, 14.93], [5.74, 6.88, 16.17], [2.42, 9.14, 16.09], [3.18, 2.28, 17.15], [3.3, 6.84, 17.26], [5.62, 1.14, 17.24], [0.71, 3.46, 17.2], [3.82, 4.45, 18.61], [0.98, 6.81, 18.53], [0.06, 0.1, 19.49], [6.41, 4.52, 19.48], [2.31, 1.62, 19.53], [4.37, 7.75, 19.55], [2.73, 8.83, 31.66], [4.9, 1.18, 31.66], [4.82, 3.42, 30.33], [2.66, 1.89, 30.33], [4.74, 1.07, 29.0], [2.58, 8.73, 29.0], [2.5, 1.78, 27.67], [4.67, 3.32, 27.67], [2.43, 8.62, 26.33], [4.59, 0.97, 26.33], [4.53, 3.22, 25.0], [2.36, 1.69, 25.02], [4.46, 0.86, 23.7], [2.29, 8.53, 23.68], [2.21, 1.63, 22.38], [4.38, 3.09, 22.36], [6.42, 2.33, 20.97], [4.28, 0.76, 21.07], [0.57, 2.71, 31.66], [2.73, 4.24, 31.66], [2.66, 6.48, 30.33], [0.49, 4.95, 30.33], [2.58, 4.13, 29.0], [0.41, 2.6, 29.0], [0.34, 4.85, 27.67], [2.5, 6.38, 27.67], [0.26, 2.5, 26.33], [2.43, 4.03, 26.33], [2.36, 6.28, 24.99], [0.2, 4.75, 25.0], [2.29, 3.93, 23.66], [0.12, 2.4, 23.68], [0.08, 4.63, 22.3], [2.21, 6.16, 22.36], [4.33, 5.33, 21.09], [2.18, 3.87, 20.95], [4.9, 5.77, 31.66], [0.57, 7.3, 31.66], [0.49, 0.36, 30.33], [4.82, 8.01, 30.33], [0.41, 7.2, 29.0], [4.74, 5.66, 29.0], [4.67, 7.91, 27.67], [0.34, 0.25, 27.67], [4.59, 5.56, 26.33], [0.26, 7.09, 26.33], [0.2, 0.16, 25.0], [4.52, 7.8, 25.02], [0.13, 7.0, 23.66], [4.46, 5.46, 23.69], [4.4, 7.7, 22.39], [0.04, 0.06, 22.34], [2.12, 8.39, 21.05], [6.5, 6.87, 21.0]], "largest_force_eV_per_A": 0.049}, "run_times": ["structure search with the learned potential PET-MAD and D3 (90 atoms): 333 s on 16 vCPUs (AMD EPYC).", "r²SCAN+rVV10 relaxation of a slab in our DFT code, 7 runs (36 to 90 atoms): 85 to 1,776 s each on 16 vCPUs (Intel Xeon).", "r²SCAN+rVV10 single point of a slab in our DFT code, 3 runs (90 atoms): 231 to 386 s each on 60 vCPUs (AMD EPYC).", "r²SCAN+rVV10 single point of a slab in our DFT code, 4 runs (36 to 54 atoms): 54 to 119 s each on 16 vCPUs (Intel Xeon)."]}